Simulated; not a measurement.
{"formula": "NaLi2Ru6O12", "space_group": "P-6", "property": "band gap", "method": {"name": "HSE06, without phonons or spin–orbit coupling", "program": "dft", "known_error": "In our tests HSE06 left no gap in two magnets that are measured to have one of about 1 eV or more."}, "notes": ["The calculation keeps the crystal's symmetry, so it could miss a gap that needs orbitals or charges to order, or atoms to pair.", "Spin–orbit coupling, which is left out, can open a gap in a partly filled 4d or 5d shell.", "An atomic sphere holds only a third to three quarters of a 4d or 5d ion's spin.", "The remaining notes are on the crystal's structure and ground state.", "Without a U, r²SCAN can turn an insulating oxide or halide with moments into a metal.", "r²SCAN can give a metal moments that are too large, or that the real one lacks, and can choose the wrong order."], "caution": "Some of these results are doubtful; see the notes after them.", "values": {"band_gap_eV": 0.0, "sizes_of_the_largest_moments_within_atomic_spheres_μB": {"Ru": 0.93}}, "structure": {"cell": {"a": 9.425, "c": 2.743}, "sites": [["Na", "1a", 0, 0, 0], ["Li", "1c", "1/3", "2/3", 0], ["Li", "1f", "2/3", "1/3", 0.5], ["Ru", "3j", 0.0151, 0.3535, 0], ["Ru", "3k", 0.3608, 0.346, 0.5], ["O", "3j", 0.1112, 0.8061, 0], ["O", "3j", 0.5463, 0.4122, 0], ["O", "3k", 0.1323, 0.5382, 0.5], ["O", "3k", 0.2804, 0.103, 0.5]], "relaxed_in": "r²SCAN", "starting_structure": "a calculated one from the Materials Project"}, "ground_state": {"method": "r²SCAN", "program": "dft", "energy_above_hull_meV_per_atom": 46, "band_gap_eV": 0.0, "magnetic_order": "ferrimagnetic"}, "notes_on_the_results": {"notes": ["Neither spin has a gap at the Fermi level in HSE06.", "HSE06's state is the lower of two that were found with the d or f orbitals filled differently, by 14 meV per atom.", "HSE06's run for the gap ends with other moments than the ground state's: the net moment per formula unit goes from 0.91 to 0.00 μB.", "The remaining notes are on the crystal's structure and ground state.", "The crystal's relaxation moved far from the starting structure.", "The crystal's relaxation began in space group P-3 with 21 atoms in the primitive cell, and didn't keep that symmetry.", "Another structure of this formula, one from the Materials Project in space group P-1, lies 33 meV per atom below the crystal.", "The ground state leaves out spin–orbit coupling, which is strong on Ru, and can change or remove the moments, and with them the order and any gap."]}, "run_times": {"this_property": ["HSE06 single point with band energies, 2 runs (21 atoms, 90 k-points, bands at 11 k-points, spin-polarised): 19 to 43 min each on 16 vCPUs (AMD EPYC).", "PBEsol+U single point, 6 runs (21 atoms, 16 k-points, spin-polarised): 17 to 22 s each on 4 vCPUs (AMD EPYC), summing to 1.9 min.", "PBEsol+U search for the lowest filling of the orbitals (21 atoms, 16 k-points, spin-polarised, light settings): 2.5 min on 4 vCPUs (AMD EPYC).", "PBEsol+U single point (21 atoms, 16 k-points, spin-polarised): 36 s on 4 vCPUs (AMD EPYC).", "Together these used 17 vCPU-hours."]}}